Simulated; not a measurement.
{"formula": "Pd2ZnIn4", "space_group": "R-3m", "property": "orbital make-up of the electronic states", "method": {"name": "r²SCAN, with Löwdin's projections of the states", "program": "our DFT code", "known_error": "In our tests on 61 crystals, our DFT code and VASP agreed within 0.05 eV on a centre and 1 point on a share nine times in ten, but another choice of orbitals often changes a share by 10 to 60% of itself, and typically moves a centre by 0.1 eV, or by 0.3 for an early metal's d and 0.7 for a metal's p."}, "notes": ["Our DFT code projects the states on free atoms' orbitals, made orthogonal by Löwdin's method, and our own script averages over energy, so counts and shares are approximate.", "A shell's centre is the mean energy of the middle 80% of its filled states, over all its element's atoms, and its marks are the means around their 10% and 90% points. Its count includes its share of the bonds, so a formally empty shell has one too.", "In our tests against measurement (in arXiv:1505.05245 and arXiv:2007.11150), r²SCAN put the d states of Zn and Cd 1.6 to 3.2 eV too high.", "Energies are from the Fermi level, and states are counted down to −12 eV, or −17 for Zn 3d, In 5s and In 5p. A shell may have gaps between its marks, so its centre is a mean and needn't be a level. Weight in a distant band can pull a mark far out, and the centre too.", "Densities of states are of both spins, and are converged to about 5%, except beside narrow peaks and in dips. Those at the Fermi level are averaged over about 0.1 eV, so beside a steep edge they take in its tail.", "The rest of the states lies in shells that aren't named, such as most elements' outer s, or in no orbital, as between the atoms. Most metals' empty p shells aren't projected on, so their neighbours' counts and shares take in part of that weight.", "These states are calculated without spin–orbit coupling, which would split In 5p."], "values": {"filled_shells": {"Pd 4d": {"electrons_per_atom": 9.3, "centre_eV": -3.41, "lower_mark_eV": -4.7, "upper_mark_eV": -2.2}, "Zn 3d": {"electrons_per_atom": 10.0, "centre_eV": -7.49, "lower_mark_eV": -7.7, "upper_mark_eV": -7.3}, "In 5s": {"electrons_per_atom": 1.2, "centre_eV": -5.37, "lower_mark_eV": -8.2, "upper_mark_eV": -1.2}, "In 5p": {"electrons_per_atom": 2.0, "centre_eV": -3.08, "lower_mark_eV": -7.1, "upper_mark_eV": -0.4}}, "states_at_the_fermi_level_per_eV_per_atom": 0.39, "mean_states_per_eV_per_atom_in_ranges_from_the_fermi_level": {"−1.5 to 0 eV": 0.43, "−0.3 to 0 eV": 0.41, "0 to 0.3 eV": 0.38, "0 to 1.5 eV": 0.34}, "shares_at_the_fermi_level_percent": {"In 5p": 66, "Pd 4d": 12, "In 5s": 12, "the rest": 10}, "states_at_the_fermi_level_per_eV_per_atom_of_its_element": {"Pd 4d": 0.16, "Zn 3d": 0.008, "In 5s": 0.081, "In 5p": 0.45}}, "structure": {"cell": {"a": 4.374, "c": 27.083}, "sites": [["Pd", "6c", 0, 0, 0.0945], ["Zn", "3a", 0, 0, 0], ["In", "6c", 0, 0, 0.1994], ["In", "6c", 0, 0, 0.3863]], "relaxed_in": "r²SCAN", "starting_structure": "a calculated one from the Alexandria database"}, "ground_state": {"method": "r²SCAN", "program": "our DFT code", "energy_above_hull_meV_per_atom": 79, "magnetic_order": "none"}, "notes_on_the_results": {"notes": ["Within 1.5 eV of the Fermi level the density of states, per eV and atom and averaged over about 0.1 eV, is highest (0.51) at −0.70 eV. Within 1.5 eV of the Fermi level it is lowest (0.30) at +1.15 eV."]}, "run_times": {"this_property": ["Our DFT code, r²SCAN single point with density of states (7 atoms, 10×10×10 k-mesh, 18×18×18 k-mesh for the density of states): 34 s on 16 vCPUs (Intel Xeon)."]}}